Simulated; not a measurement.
{"material": "amorphous Lu₀.₈Hf₀.₂O₁.₆ on Ge", "family": "amorphous insulators on silicon, germanium and other cubic channels", "design": {"channel": "Ge", "host": "Lu", "guest": "Hf", "share": 0.2, "nitrogen": 0}, "what": "one periodic stack of partly crystallised Lu₀.₈Hf₀.₂O₁.₆ and Ge(001), with two interfaces", "formula": "Hf9Lu36Ge88O88", "method": "A stack is periodic, with two abrupt interfaces on Ge(001), and has no native oxide, interlayer, hydrogen or fixed charge. The insulator has just enough extra anions to take the electrons of the faces' cut bonds. The insulator was melted and quenched between the faces by the learned potential PET-MAD, with every mass set to 25 u, under restraints that keep the channel whole, its back bonds free of anions, the anions apart and the film unpolarised. Then r²SCAN relaxed it for up to about eight steps at one k-point, with the channel's inner planes held, and lined up the two sides by the potentials at their atoms. The insulator's edges are medians over 6 cells of the glass alone, which PET-MAD quenched and r²SCAN relaxed. They are from PBE0 with 1/ε∞ of exact exchange, in one snapshot of PET-MAD's zero-point and 300 K vibrations. The channel's edges are HSE06's at r²SCAN's lattice, with the valence edge raised as spin–orbit coupling raises r²SCAN's. The code is our DFT code, but for the channel's lattice and spin–orbit shift and the glass's ε∞, which are VASP's.", "check_against_measurements": {"summary": "This method failed its check, against internal photoemission from one group on 12 channels and photoemission from seven groups on silicon. Between channels, a change in the insulator's conduction edge over the channel's valence edge was 0.68 eV off (root mean square), where 0.5 was allowed and predicting no change gives 0.70. A change of insulator was 0.69 eV off for electrons, against 0.64, and 0.87 for holes, against 0.92. Without silica, both were about twice as far off as predicting no change. Against internal photoemission, the conduction edges of insulators other than silica lay 0.5 eV too low on silicon, on average, and 0.5 eV too high on germanium. Barriers for holes were 0.7 eV too high on average, and Al₂O₃'s and HfO₂'s on silicon 0.9 to 2.3 eV too high. Nine of the alloy channels weren't compared, SiGe among them. The channel's gap, which the barrier for electrons subtracts, is unchecked, as are the density, the permittivity and the bonds.", "properties": {}}, "caveats": ["The potential feels no long-range field, and it sets where the ions near the interface end up, and so the interface's dipole. Melting eight pairs again in r²SCAN moved their mean barriers by up to 0.7 eV, and the standard errors leave that out.", "A stack has a gap if r²SCAN gives it over 0.3 eV at its one k-point. The others are averaged in, and the mean is unsound if they are the majority.", "By our own rule, a cell is partly crystallised if its cations' strongest Bragg peak is over half a perfect crystal's. Glassy ones have 0.15 to 0.4 of it, and some lie between.", "The hybrid's gaps of these glasses can miss those of real films by about 2 eV either way. Silica's is 9.9 eV against a measured 8.9 (Afanas'ev and Stesmans, 2000)."], "this_stack": {"electron_barrier_ev": 2.773, "hole_barrier_ev": 2.423, "r2scan_gap_at_one_k_point_ev": 0.708}, "mean_of_all_stacks": {"electron_barrier_ev": 2.73, "hole_barrier_ev": 2.466, "percent_with_a_gap": 100.0}, "partly_crystallised": true, "strongest_bragg_peak_of_the_cations": 0.637, "mean_atom_of_the_channel_faces": {"bonds_to_insulator_anions": 2.125, "bonds_to_insulator_cations": 0.0, "bonds_along_the_face": 0.0, "share_with_under_four_bonds": 0.0}, "largest_force_left_ev_angstrom": 0.093, "quench_ps": 14.1, "structure_from_learned_potential": {"lattice_angstrom": [[11.361, 0.0, 0.0], [0.0, 11.361, 0.0], [0.0, 0.0, 30.122]], "sites_fractional": [["Ge", 0.0176, 0.0242, 0.4717], ["Ge", 0.2276, 0.238, 0.4641], ["Ge", 0.9926, 0.4966, 0.4723], ["Ge", 0.2062, 0.7114, 0.4796], ["Ge", 0.4752, 0.0033, 0.4779], ["Ge", 0.7671, 0.2574, 0.486], ["Ge", 0.5402, 0.5302, 0.4735], ["Ge", 0.748, 0.7354, 0.4742], ["Ge", 0.113, 0.3749, 0.421], ["Ge", 0.3667, 0.1181, 0.4219], ["Ge", 0.1221, 0.8664, 0.4265], ["Ge", 0.3786, 0.6356, 0.432], ["Ge", 0.6311, 0.3659, 0.4278], ["Ge", 0.8673, 0.13, 0.4269], ["Ge", 0.6164, 0.8751, 0.4321], ["Ge", 0.8751, 0.6251, 0.4218], ["Ge", 0.9928, 0.2458, 0.3763], ["Ge", 0.2438, 0.9918, 0.3768], ["Ge", 0.9979, 0.7514, 0.3764], ["Ge", 0.2542, 0.5037, 0.3808], ["Ge", 0.4986, 0.2497, 0.3788], ["Ge", 0.7457, 0.9961, 0.3812], ["Ge", 0.4983, 0.7543, 0.38], ["Ge", 0.7472, 0.4958, 0.3779], ["Ge", 0.125, 0.125, 0.33], ["Ge", 0.375, 0.375, 0.33], ["Ge", 0.125, 0.625, 0.33], ["Ge", 0.375, 0.875, 0.33], ["Ge", 0.625, 0.125, 0.33], ["Ge", 0.875, 0.375, 0.33], ["Ge", 0.625, 0.625, 0.33], ["Ge", 0.875, 0.875, 0.33], ["Ge", 0.0, 0.0, 0.2829], ["Ge", 0.25, 0.25, 0.2829], ["Ge", 0.0, 0.5, 0.2829], ["Ge", 0.25, 0.75, 0.2829], ["Ge", 0.5, 0.0, 0.2829], ["Ge", 0.75, 0.25, 0.2829], ["Ge", 0.5, 0.5, 0.2829], ["Ge", 0.75, 0.75, 0.2829], ["Ge", 0.125, 0.375, 0.2357], ["Ge", 0.375, 0.125, 0.2357], ["Ge", 0.125, 0.875, 0.2357], ["Ge", 0.375, 0.625, 0.2357], ["Ge", 0.625, 0.375, 0.2357], ["Ge", 0.875, 0.125, 0.2357], ["Ge", 0.625, 0.875, 0.2357], ["Ge", 0.875, 0.625, 0.2357], ["Ge", 0.0, 0.25, 0.1886], ["Ge", 0.25, 0.0, 0.1886], ["Ge", 0.0, 0.75, 0.1886], ["Ge", 0.25, 0.5, 0.1886], ["Ge", 0.5, 0.25, 0.1886], ["Ge", 0.75, 0.0, 0.1886], ["Ge", 0.5, 0.75, 0.1886], ["Ge", 0.75, 0.5, 0.1886], ["Ge", 0.125, 0.125, 0.1414], ["Ge", 0.375, 0.375, 0.1414], ["Ge", 0.125, 0.625, 0.1414], ["Ge", 0.375, 0.875, 0.1414], ["Ge", 0.625, 0.125, 0.1414], ["Ge", 0.875, 0.375, 0.1414], ["Ge", 0.625, 0.625, 0.1414], ["Ge", 0.875, 0.875, 0.1414], ["Ge", 0.9982, 0.0023, 0.0919], ["Ge", 0.2526, 0.2478, 0.0935], ["Ge", 0.0029, 0.4974, 0.0934], ["Ge", 0.2484, 0.7513, 0.0934], ["Ge", 0.5059, 0.9967, 0.0933], ["Ge", 0.7476, 0.2533, 0.0955], ["Ge", 0.505, 0.4968, 0.0924], ["Ge", 0.7526, 0.7491, 0.0921], ["Ge", 0.129, 0.3704, 0.0461], ["Ge", 0.3819, 0.1255, 0.0475], ["Ge", 0.1239, 0.8772, 0.0441], ["Ge", 0.3789, 0.6247, 0.0481], ["Ge", 0.6344, 0.3746, 0.0439], ["Ge", 0.8708, 0.1354, 0.048], ["Ge", 0.6329, 0.8756, 0.0435], ["Ge", 0.8798, 0.6238, 0.0456], ["Ge", 0.9845, 0.2679, 0.9994], ["Ge", 0.2727, 0.9875, 0.0009], ["Ge", 0.024, 0.7257, 0.9976], ["Ge", 0.2446, 0.5096, 0.0014], ["Ge", 0.5228, 0.2306, 0.9993], ["Ge", 0.744, 0.0228, 0.9978], ["Ge", 0.4828, 0.7661, 0.0008], ["Ge", 0.7792, 0.4831, 0.9966], ["O", 0.3753, 0.8745, 0.9833], ["O", 0.2751, 0.4752, 0.9458], ["O", 0.8554, 0.5137, 0.6667], ["O", 0.7769, 0.2513, 0.9242], ["O", 0.5392, 0.1148, 0.5118], ["O", 0.3957, 0.9363, 0.5234], ["O", 0.0973, 0.0937, 0.6005], ["Hf", 0.79, 0.48, 0.5498], ["Lu", 0.3794, 0.8861, 0.9031], ["O", 0.6454, 0.9675, 0.5936], ["Lu", 0.3746, 0.6473, 0.8284], ["O", 0.7206, 0.8117, 0.8854], ["Hf", 0.4794, 0.0325, 0.579], ["O", 0.1659, 0.0439, 0.6866], ["O", 0.2307, 0.7495, 0.7855], ["O", 0.9953, 0.9916, 0.5289], ["Hf", 0.8947, 0.1332, 0.9043], ["O", 0.88, 0.3714, 0.4949], ["O", 0.8323, 0.9943, 0.9506], ["Lu", 0.22, 0.8846, 0.7233], ["Lu", 0.6277, 0.4593, 0.8172], ["Hf", 0.5309, 0.1663, 0.7329], ["Lu", 0.2271, 0.4503, 0.5535], ["Lu", 0.9881, 0.2081, 0.564], ["O", 0.997, 0.2446, 0.8694], ["O", 0.9227, 0.279, 0.6995], ["O", 0.6283, 0.5413, 0.696], ["Lu", 0.6265, 0.9152, 0.838], ["O", 0.5588, 0.6997, 0.6173], ["O", 0.1487, 0.2668, 0.7773], ["O", 0.5376, 0.2022, 0.595], ["O", 0.8617, 0.1124, 0.6151], ["O", 0.5068, 0.0243, 0.8831], ["O", 0.3828, 0.3836, 0.5897], ["Lu", 0.8406, 0.4198, 0.8943], ["Lu", 0.7229, 0.2339, 0.5939], ["Hf", 0.6709, 0.6914, 0.7441], ["Lu", 0.6257, 0.6562, 0.8983], ["Lu", 0.6101, 0.1783, 0.9029], ["O", 0.5017, 0.5311, 0.8673], ["O", 0.7518, 0.5614, 0.8562], ["O", 0.7391, 0.8225, 0.7818], ["O", 0.1495, 0.7902, 0.5252], ["O", 0.972, 0.7067, 0.748], ["O", 0.886, 0.0909, 0.7655], ["Lu", 0.2966, 0.3174, 0.7342], ["Lu", 0.5053, 0.3425, 0.6516], ["O", 0.2694, 0.9995, 0.8562], ["Lu", 0.5807, 0.8808, 0.6594], ["O", 0.5319, 0.6102, 0.7811], ["O", 0.1396, 0.6213, 0.9836], ["O", 0.811, 0.154, 0.531], ["O", 0.0962, 0.9538, 0.7707], ["Lu", 0.0545, 0.159, 0.7337], ["Lu", 0.1601, 0.1218, 0.8973], ["Hf", 0.035, 0.9614, 0.6415], ["O", 0.2991, 0.616, 0.5791], ["O", 0.472, 0.4935, 0.5245], ["O", 0.0023, 0.5083, 0.8764], ["O", 0.4936, 0.3504, 0.7283], ["Lu", 0.8945, 0.8533, 0.899], ["O", 0.2968, 0.3202, 0.5063], ["O", 0.6227, 0.0415, 0.6967], ["O", 0.092, 0.5479, 0.6898], ["Lu", 0.7615, 0.4042, 0.7131], ["O", 0.8109, 0.6276, 0.5871], ["Lu", 0.9084, 0.6127, 0.812], ["O", 0.0156, 0.998, 0.8837], ["O", 0.5144, 0.2823, 0.8542], ["O", 0.2569, 0.0307, 0.9458], ["Lu", 0.3866, 0.3918, 0.8933], ["O", 0.2673, 0.2555, 0.8681], ["Lu", 0.7952, 0.1295, 0.6916], ["O", 0.9055, 0.3957, 0.9771], ["Lu", 0.7558, 0.1695, 0.8043], ["Lu", 0.2498, 0.165, 0.6388], ["Lu", 0.4721, 0.2943, 0.537], ["O", 0.1464, 0.5652, 0.4928], ["O", 0.9711, 0.7802, 0.8393], ["O", 0.0513, 0.6387, 0.6122], ["O", 0.3219, 0.119, 0.5733], ["O", 0.0562, 0.5123, 0.7894], ["O", 0.8687, 0.3596, 0.5879], ["Lu", 0.0201, 0.3995, 0.6536], ["Lu", 0.1183, 0.3743, 0.8343], ["O", 0.1066, 0.3465, 0.5889], ["Lu", 0.1407, 0.8678, 0.8334], ["O", 0.7598, 0.0641, 0.8653], ["O", 0.295, 0.5067, 0.7556], ["O", 0.6729, 0.3362, 0.5293], ["O", 0.5808, 0.0797, 0.7953], ["Lu", 0.1489, 0.6014, 0.9064], ["O", 0.3726, 0.157, 0.7647], ["O", 0.6196, 0.1118, 0.9775], ["O", 0.1286, 0.1369, 0.4946], ["O", 0.9906, 0.7411, 0.9412], ["O", 0.5071, 0.7258, 0.9463], ["O", 0.4263, 0.9492, 0.6323], ["O", 0.7643, 0.5397, 0.7677], ["O", 0.4868, 0.7884, 0.8539], ["O", 0.2557, 0.5056, 0.8573], ["Lu", 0.4012, 0.1333, 0.8327], ["O", 0.4176, 0.516, 0.6535], ["O", 0.0279, 0.1803, 0.954], ["O", 0.9196, 0.8608, 0.606], ["O", 0.6953, 0.2427, 0.7451], ["O", 0.283, 0.7101, 0.7001], ["O", 0.4041, 0.2004, 0.678], ["O", 0.5317, 0.7679, 0.7148], ["Hf", 0.1497, 0.6098, 0.7474], ["O", 0.2458, 0.7516, 0.8814], ["Lu", 0.975, 0.726, 0.5581], ["Lu", 0.2004, 0.9796, 0.5502], ["Hf", 0.4618, 0.562, 0.5917], ["Lu", 0.2119, 0.7103, 0.6326], ["O", 0.9192, 0.9831, 0.693], ["O", 0.762, 0.3335, 0.8368], ["Lu", 0.9157, 0.8964, 0.7573], ["Lu", 0.8124, 0.9672, 0.5629], ["O", 0.1639, 0.2888, 0.6831], ["O", 0.6726, 0.6034, 0.4991], ["O", 0.9357, 0.5627, 0.5225], ["O", 0.1764, 0.8802, 0.6074], ["O", 0.6876, 0.283, 0.661], ["O", 0.7307, 0.5305, 0.9443], ["O", 0.4838, 0.2816, 0.9461], ["Hf", 0.702, 0.6088, 0.6394], ["Lu", 0.4334, 0.5963, 0.7157], ["O", 0.6325, 0.4719, 0.5995], ["Lu", 0.9509, 0.6804, 0.6742], ["O", 0.8196, 0.8114, 0.5174], ["O", 0.0865, 0.8169, 0.6814], ["O", 0.7587, 0.7422, 0.6829]]}, "structure_after_r2scan": {"lattice_angstrom": [[11.361, 0.0, 0.0], [0.0, 11.361, 0.0], [0.0, 0.0, 30.122]], "sites_fractional": [["Ge", 0.0215, 0.0189, 0.4706], ["Ge", 0.2297, 0.2338, 0.4633], ["Ge", 0.9936, 0.4977, 0.4699], ["Ge", 0.2091, 0.7066, 0.4768], ["Ge", 0.4785, 0.0016, 0.4771], ["Ge", 0.7696, 0.257, 0.4843], ["Ge", 0.542, 0.5273, 0.4723], ["Ge", 0.7496, 0.7343, 0.4727], ["Ge", 0.1151, 0.3723, 0.4214], ["Ge", 0.3688, 0.115, 0.4216], ["Ge", 0.1243, 0.8621, 0.4254], ["Ge", 0.3831, 0.6325, 0.4308], ["Ge", 0.6318, 0.3639, 0.4279], ["Ge", 0.8709, 0.1275, 0.4271], ["Ge", 0.6179, 0.8738, 0.4317], ["Ge", 0.8768, 0.625, 0.4209], ["Ge", 0.9937, 0.245, 0.3759], ["Ge", 0.2441, 0.9909, 0.376], ["Ge", 0.9976, 0.7511, 0.3751], ["Ge", 0.254, 0.502, 0.3802], ["Ge", 0.4991, 0.2492, 0.3783], ["Ge", 0.7473, 0.9966, 0.3804], ["Ge", 0.4991, 0.7544, 0.379], ["Ge", 0.7468, 0.4955, 0.3774], ["Ge", 0.125, 0.125, 0.33], ["Ge", 0.375, 0.375, 0.33], ["Ge", 0.125, 0.625, 0.33], ["Ge", 0.375, 0.875, 0.33], ["Ge", 0.625, 0.125, 0.33], ["Ge", 0.875, 0.375, 0.33], ["Ge", 0.625, 0.625, 0.33], ["Ge", 0.875, 0.875, 0.33], ["Ge", 0.0, 0.0, 0.2829], ["Ge", 0.25, 0.25, 0.2829], ["Ge", 0.0, 0.5, 0.2829], ["Ge", 0.25, 0.75, 0.2829], ["Ge", 0.5, 0.0, 0.2829], ["Ge", 0.75, 0.25, 0.2829], ["Ge", 0.5, 0.5, 0.2829], ["Ge", 0.75, 0.75, 0.2829], ["Ge", 0.125, 0.375, 0.2357], ["Ge", 0.375, 0.125, 0.2357], ["Ge", 0.125, 0.875, 0.2357], ["Ge", 0.375, 0.625, 0.2357], ["Ge", 0.625, 0.375, 0.2357], ["Ge", 0.875, 0.125, 0.2357], ["Ge", 0.625, 0.875, 0.2357], ["Ge", 0.875, 0.625, 0.2357], ["Ge", 0.0, 0.25, 0.1886], ["Ge", 0.25, 0.0, 0.1886], ["Ge", 0.0, 0.75, 0.1886], ["Ge", 0.25, 0.5, 0.1886], ["Ge", 0.5, 0.25, 0.1886], ["Ge", 0.75, 0.0, 0.1886], ["Ge", 0.5, 0.75, 0.1886], ["Ge", 0.75, 0.5, 0.1886], ["Ge", 0.125, 0.125, 0.1414], ["Ge", 0.375, 0.375, 0.1414], ["Ge", 0.125, 0.625, 0.1414], ["Ge", 0.375, 0.875, 0.1414], ["Ge", 0.625, 0.125, 0.1414], ["Ge", 0.875, 0.375, 0.1414], ["Ge", 0.625, 0.625, 0.1414], ["Ge", 0.875, 0.875, 0.1414], ["Ge", 0.9989, 0.0017, 0.0924], ["Ge", 0.2531, 0.2479, 0.0939], ["Ge", 0.0031, 0.4974, 0.0937], ["Ge", 0.2486, 0.7511, 0.0937], ["Ge", 0.5055, 0.9979, 0.0936], ["Ge", 0.7481, 0.2526, 0.0956], ["Ge", 0.5048, 0.4971, 0.0929], ["Ge", 0.7522, 0.7497, 0.0927], ["Ge", 0.1298, 0.3707, 0.0462], ["Ge", 0.3822, 0.1263, 0.0471], ["Ge", 0.1254, 0.8777, 0.0439], ["Ge", 0.379, 0.6254, 0.0482], ["Ge", 0.634, 0.3742, 0.0438], ["Ge", 0.8722, 0.1348, 0.048], ["Ge", 0.6334, 0.8774, 0.0436], ["Ge", 0.8791, 0.6236, 0.0461], ["Ge", 0.9854, 0.268, 0.9999], ["Ge", 0.2759, 0.9861, 0.0012], ["Ge", 0.0243, 0.7255, 0.999], ["Ge", 0.2435, 0.5116, 0.002], ["Ge", 0.5238, 0.2304, 0.9988], ["Ge", 0.7433, 0.0257, 0.9978], ["Ge", 0.4842, 0.767, 0.0019], ["Ge", 0.7808, 0.4821, 0.9971], ["O", 0.3778, 0.874, 0.9822], ["O", 0.2744, 0.4773, 0.9465], ["O", 0.8577, 0.5127, 0.6662], ["O", 0.7789, 0.251, 0.9266], ["O", 0.5415, 0.1148, 0.5101], ["O", 0.3995, 0.9328, 0.522], ["O", 0.0993, 0.0857, 0.5986], ["Hf", 0.7943, 0.4797, 0.5478], ["Lu", 0.3805, 0.8898, 0.903], ["O", 0.6467, 0.9629, 0.5919], ["Lu", 0.3768, 0.6487, 0.8287], ["O", 0.724, 0.8109, 0.8851], ["Hf", 0.4804, 0.0303, 0.5788], ["O", 0.1646, 0.0461, 0.6847], ["O", 0.2329, 0.7494, 0.7863], ["O", 0.9978, 0.9848, 0.5273], ["Hf", 0.8946, 0.1349, 0.9049], ["O", 0.881, 0.3735, 0.4921], ["O", 0.8329, 0.9949, 0.9513], ["Lu", 0.2219, 0.8865, 0.7223], ["Lu", 0.6276, 0.4581, 0.8179], ["Hf", 0.532, 0.1651, 0.7323], ["Lu", 0.2284, 0.4461, 0.5529], ["Lu", 0.9895, 0.2033, 0.5639], ["O", 0.9951, 0.25, 0.8706], ["O", 0.9228, 0.2792, 0.6985], ["O", 0.6293, 0.54, 0.6952], ["Lu", 0.629, 0.9151, 0.8382], ["O", 0.561, 0.6965, 0.6161], ["O", 0.1496, 0.2678, 0.7776], ["O", 0.5406, 0.1995, 0.5939], ["O", 0.8626, 0.1133, 0.6133], ["O", 0.5084, 0.028, 0.8824], ["O", 0.3831, 0.3805, 0.5884], ["Lu", 0.8443, 0.4176, 0.8948], ["Lu", 0.7254, 0.237, 0.5932], ["Hf", 0.6735, 0.6898, 0.7436], ["Lu", 0.6295, 0.6549, 0.8988], ["Lu", 0.613, 0.1832, 0.9013], ["O", 0.503, 0.5324, 0.8677], ["O", 0.7548, 0.5579, 0.8566], ["O", 0.7421, 0.8207, 0.7817], ["O", 0.1513, 0.7861, 0.5216], ["O", 0.9732, 0.7068, 0.7482], ["O", 0.888, 0.0916, 0.7636], ["Lu", 0.2979, 0.3173, 0.734], ["Lu", 0.5058, 0.3414, 0.6508], ["O", 0.2704, 0.0016, 0.8568], ["Lu", 0.585, 0.8772, 0.658], ["O", 0.5339, 0.6101, 0.781], ["O", 0.1382, 0.6216, 0.9839], ["O", 0.8144, 0.1534, 0.5288], ["O", 0.0972, 0.9532, 0.7699], ["Lu", 0.057, 0.1619, 0.7328], ["Lu", 0.1605, 0.123, 0.8978], ["Hf", 0.0374, 0.9569, 0.6411], ["O", 0.2989, 0.612, 0.5779], ["O", 0.4728, 0.4921, 0.5232], ["O", 0.0039, 0.51, 0.8763], ["O", 0.4942, 0.3484, 0.7272], ["Lu", 0.8971, 0.855, 0.8993], ["O", 0.2985, 0.3166, 0.5054], ["O", 0.6226, 0.042, 0.6952], ["O", 0.0971, 0.552, 0.6894], ["Lu", 0.7621, 0.4036, 0.7127], ["O", 0.8122, 0.6253, 0.5853], ["Lu", 0.9108, 0.6133, 0.8125], ["O", 0.0165, 0.001, 0.8839], ["O", 0.5109, 0.2848, 0.8539], ["O", 0.2567, 0.0311, 0.9465], ["Lu", 0.3864, 0.3938, 0.8938], ["O", 0.2666, 0.2579, 0.8683], ["Lu", 0.7968, 0.1284, 0.6904], ["O", 0.9077, 0.3962, 0.9778], ["Lu", 0.7574, 0.1672, 0.8035], ["Lu", 0.2441, 0.1765, 0.6358], ["Lu", 0.475, 0.2913, 0.536], ["O", 0.152, 0.5593, 0.4888], ["O", 0.9776, 0.777, 0.8416], ["O", 0.0502, 0.6297, 0.6116], ["O", 0.3229, 0.1142, 0.5725], ["O", 0.0583, 0.5128, 0.7896], ["O", 0.8743, 0.3607, 0.586], ["Lu", 0.0214, 0.403, 0.6531], ["Lu", 0.1201, 0.3757, 0.8348], ["O", 0.1155, 0.3349, 0.5905], ["Lu", 0.143, 0.8686, 0.833], ["O", 0.7609, 0.0641, 0.8655], ["O", 0.297, 0.5069, 0.7557], ["O", 0.6758, 0.3358, 0.5276], ["O", 0.5826, 0.0789, 0.7945], ["Lu", 0.1486, 0.6056, 0.9064], ["O", 0.3735, 0.1556, 0.7641], ["O", 0.6196, 0.1129, 0.9767], ["O", 0.1304, 0.1325, 0.4932], ["O", 0.9904, 0.7439, 0.9428], ["O", 0.5164, 0.7225, 0.9486], ["O", 0.4293, 0.9414, 0.6307], ["O", 0.7657, 0.5371, 0.7679], ["O", 0.489, 0.7898, 0.8549], ["O", 0.2564, 0.5091, 0.8581], ["Lu", 0.4011, 0.1354, 0.8325], ["O", 0.4164, 0.5159, 0.6526], ["O", 0.0292, 0.1803, 0.9546], ["O", 0.9197, 0.8586, 0.6052], ["O", 0.6964, 0.242, 0.7446], ["O", 0.2856, 0.7108, 0.7011], ["O", 0.3995, 0.201, 0.6764], ["O", 0.535, 0.7664, 0.714], ["Hf", 0.1526, 0.611, 0.748], ["O", 0.2482, 0.7548, 0.8817], ["Lu", 0.9799, 0.7256, 0.5583], ["Lu", 0.2029, 0.9715, 0.5497], ["Hf", 0.4626, 0.5605, 0.5909], ["Lu", 0.2118, 0.6989, 0.6339], ["O", 0.9165, 0.9782, 0.6909], ["O", 0.7543, 0.3258, 0.8401], ["Lu", 0.9171, 0.897, 0.7557], ["Lu", 0.8136, 0.9654, 0.5622], ["O", 0.1617, 0.2928, 0.6842], ["O", 0.675, 0.6005, 0.4962], ["O", 0.94, 0.5637, 0.5206], ["O", 0.1711, 0.8662, 0.6049], ["O", 0.6887, 0.2829, 0.6602], ["O", 0.733, 0.5287, 0.9447], ["O", 0.4853, 0.2835, 0.9459], ["Hf", 0.7039, 0.6047, 0.638], ["Lu", 0.436, 0.5954, 0.7153], ["O", 0.6323, 0.4687, 0.5985], ["Lu", 0.9504, 0.6805, 0.6746], ["O", 0.8203, 0.8094, 0.5161], ["O", 0.0884, 0.8157, 0.6813], ["O", 0.7602, 0.7388, 0.682]]}, "definitions": "The barrier for holes is the channel's valence edge less the insulator's, and that for electrons is the insulator's conduction edge less the channel's. By our own rule, the glass's valence edge passes over one filled level for every 20 anions, which in oxides usually puts it 0.2 to 0.7 eV under the highest, and with nitrogen can put it further. Its conduction edge passes over up to as many empty levels that are spread over fewer than ten atoms.", "run_times": ["r²SCAN and HSE06 on the channel's crystal in our DFT code (8 atoms): 44 s on 16 vCPUs (Intel Xeon).", "melt, quench and vibrations of the glass with PET-MAD, 6 runs (104 atoms): 2,492 to 2,646 s each on 4 vCPUs (AMD EPYC).", "r²SCAN relaxation of the glass in our DFT code, 6 runs (104 atoms): 141 to 782 s each on 16 vCPUs (AMD EPYC, Intel Xeon).", "levels of the glass in our DFT code, once with HSE06 and twice with dielectric-dependent PBE0, 6 runs (104 atoms): 577 to 1,160 s each on 16 vCPUs (AMD EPYC, Intel Xeon).", "melt and quench of the insulator on the channel with PET-MAD, 10 runs (221 atoms): 728 to 1,458 s each on 16 vCPUs (AMD EPYC, Intel Xeon).", "r²SCAN relaxation of the stack in our DFT code, 10 runs (221 atoms): 308 to 902 s each on 16 vCPUs (AMD EPYC, Intel Xeon)."]}